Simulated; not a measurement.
{"formula": "Zr3AlN", "space_group": "Cmcm", "property": "lattice thermal conductivity", "of": {"temperature_K": 600}, "method": {"name": "the phonons' Boltzmann equation with three-phonon, four-phonon and isotope scattering but none by electrons, and wave-like tunnelling between branches, on forces from r²SCAN", "program": "The DFT code, phono3py 4.13 and FourPhonon 1.3, with our own scripts for the force constants", "known_error": "In our test on six metals, against the lattice's part in published calculations that have the electrons' scattering, three came within 15% and three were about 2 to 4 times too high, and four carbides and nitrides that we checked for their high values were 4 to 9 times too high."}, "notes": ["The crystal is taken as perfectly ordered, and any mixing of its elements on one kind of site, as in a solid solution, would usually lower the conductivity, and greatly if their masses differ widely.", "The conductivity is a mean over directions, for the perfect lattice as it is at 0 K, whether or not that survives to this temperature.", "The force constants were fitted to the forces in 128 randomly displaced supercells, without the long-range forces of Born charges, which need a gap.", "In r²SCAN the crystal has no gap, or one of under 0.1 eV. Heat that electrons carry, which is most of a good metal's, is left out, and so is their scattering of phonons. In our test, InAs, InSb and black phosphorus, whose calculated gaps are under 0.1 eV, came within 13% of their measured conductivities. Cu, TiC and θ-TaN came within 15% of the lattice's part in published calculations that have that scattering, but W was 4 times as high. Al was about 2 to 3.5 times as high as published even without it.", "The strongest bonds set the cubic forces' share, which says little of a loosely held atom.", "The carriers' medians are weighted by the heat that each mode carries, and that of the free path needn't be the product of the other two. These medians follow whichever modes still carry the heat, so more scattering can raise them.", "Branches are counted from the lowest at each wavevector.", "The phonons' mesh has 1,190 wavevectors, and a listed mode's share of the heat is that of all its equivalent wavevectors together. The modes nearest Γ also stand for the longer waves that the mesh misses, so their shares, and those of the lowest frequencies, depend on the mesh.", "Tunnelling between branches is in the conductivity, and is left out of the shares of the heat and of the medians. Tunnelling isn't calculated again for any figure in grains, with one isotope or without four-phonon scattering.", "The grains' walls are taken to scatter every phonon.", "The heat capacity and the diffusivity too are the vibrations' alone.", "The supercells' electrons are smeared by 0.2 eV, which weakens any anomaly that comes from the Fermi surface.", "Wavevectors q are in the reciprocal axes of the conventional cell."], "caution": "Some of these results are doubtful; see the notes after them.", "values": {"conductivity_W_per_m_K": 7.7, "conductivity_by_axis_W_per_m_K": {"a": 8.9, "b": 6.0, "c": 8.3}, "isotopically_pure_conductivity_W_per_m_K": 8.0, "conductivity_in_100_nm_grains_W_per_m_K": 5.3, "lattice_thermal_diffusivity_mm2_per_s": 3.4, "isochoric_heat_capacity_MJ_per_m3_K": 2.28, "heat_carriers": {"median_free_path_nm": 32, "median_speed_km_per_s": 3.4, "median_lifetime_ps": 9.3, "percent_of_heat_capacity_that_carries_half_the_heat": 1.4}, "frequency_below_which_heat_is_carried_cm-1": {"50%": 86, "90%": 172}, "percent_of_heat_by_frequency_cm-1": {"0 to 40": 14, "40 to 60": 17, "60 to 80": 14, "80 to 100": 16, "100 to 120": 12, "120 to 140": 8, "140 to 160": 7, "160 to 180": 5, "180 to 200": 4, "over 200": 5}, "percent_of_heat_by_branch": {"1": 20, "2": 20, "3": 29, "4": 6, "5": 5, "6": 2, "7 to 30": 17}, "modes_that_carry_the_most_heat": [{"branch": 3, "at": "q = (1/17, 0, 0)", "equivalent_wavevectors": 2, "frequency_cm-1": 40, "speed_km_per_s": 6.7, "lifetime_ps": 50, "percent_of_heat": 2.3}, {"branch": 3, "at": "q = (1/17, 0, 1/7)", "equivalent_wavevectors": 4, "frequency_cm-1": 54, "speed_km_per_s": 6.7, "lifetime_ps": 28, "percent_of_heat": 2.1}, {"branch": 3, "at": "q = (1/17, 1/5, 1/7)", "equivalent_wavevectors": 8, "frequency_cm-1": 67, "speed_km_per_s": 6.5, "lifetime_ps": 16, "percent_of_heat": 2.0}, {"branch": 3, "at": "q = (0, 1/5, 1/7)", "equivalent_wavevectors": 4, "frequency_cm-1": 50, "speed_km_per_s": 6.2, "lifetime_ps": 30, "percent_of_heat": 1.9}, {"branch": 3, "at": "q = (0, 0, 1/7)", "equivalent_wavevectors": 2, "frequency_cm-1": 35, "speed_km_per_s": 6.4, "lifetime_ps": 50, "percent_of_heat": 1.8}, {"branch": 3, "at": "q = (0, 1/5, 0)", "equivalent_wavevectors": 2, "frequency_cm-1": 35, "speed_km_per_s": 5.8, "lifetime_ps": 50, "percent_of_heat": 1.7}, {"branch": 3, "at": "q = (1/17, 1/5, 0)", "equivalent_wavevectors": 4, "frequency_cm-1": 57, "speed_km_per_s": 6.7, "lifetime_ps": 20, "percent_of_heat": 1.5}, {"branch": 1, "at": "q = (0, 1/5, 0)", "equivalent_wavevectors": 2, "frequency_cm-1": 23, "speed_km_per_s": 4.0, "lifetime_ps": 84, "percent_of_heat": 1.3}], "heat_capacity_weighted_anharmonic_linewidth_percent_of_frequency": 1.1, "cubic_forces_at_classical_thermal_displacements_percent_of_harmonic": 18, "four_phonon_percent_of_heat_carrying_phonons_scattering": 6, "tunnelling_percent_of_conductivity": 2}, "structure": {"cell": {"a": 3.37, "b": 11.539, "c": 8.996}, "sites": [["Zr", "4c", 0, 0.0451, 0.25], ["Zr", "8f", 0, 0.3733, 0.0423], ["Al", "4c", 0, 0.7474, 0.25], ["N", "4a", 0, 0, 0]], "relaxed_in": "r²SCAN", "starting_structure": "a calculated one from the Materials Project"}, "ground_state": {"method": "r²SCAN", "program": "dft", "energy_above_hull_meV_per_atom": 0, "magnetic_order": "none"}, "notes_on_the_results": {"notes": ["Its phonons live so long that scattering by electrons, which is left out, may well dominate. So the conductivity may be several times too high, and fall too fast with temperature.", "The conductivity would be 10% higher without four-phonon scattering, and unchanged in the relaxation-time approximation.", "Our own correction for the longest sound waves, which phono3py's mesh samples poorly, gives 9% of the conductivity.", "A separate calculation of its harmonic spectrum, by frozen waves, found no imaginary mode at its own wavevectors."]}, "run_times": {"this_property": ["Drawing of randomly displaced supercells: 2 s on 4 vCPUs (Intel Xeon).", "r²SCAN single point, 132 runs: from 10 s (30 atoms, 36 k-points) to 78 s (50 atoms, 60 k-points) on 16 vCPUs, summing to 56 min.", "phono3py and FourPhonon, phonon Boltzmann transport with three-phonon scattering and randomly sampled four-phonon processes, after a fit of force constants to given forces (10 atoms, 1,190 three-phonon q-points): 6.7 min on 16 vCPUs (Intel Xeon).", "Together these used 17 vCPU-hours."]}}